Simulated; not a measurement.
{"fragment": "SiH3SiH2SiH2", "formula": "Si3H7", "covered_by": "Br*, 8 in the cell, or 6.5 a nm²", "face": "tetragonal MoSi₂(112)", "about": "Part of a network of reactions for the thermal atomic layer deposition of MoSi2 on itself. The slab was cut from the crystal at rev-vdW-DF2's lattice (a = 3.215, c = 7.867 Å), and is 8.3 Å thick, with its lowest 57% of atoms held and Si outermost. In rev-vdW-DF2 it had the lowest surface energy of 19 endings of 9 low-index faces that aren't polar, each in its smallest cell, at chemical potentials midway between those of the film's equilibria with its two neighbouring solids. In rev-vdW-DF2's tests of this slab with Cl, CO and an adatom, a finer k-mesh than the energies' moved an energy of adsorption by up to 0.02 eV (1.8%), a wider cell (where the site was the same) by 0.03 eV (2.3%), and more held layers by 0.09 eV (7.4%), where the percentages are of those energies' mean size. Its outer atoms shift off their symmetric places, in patterns that lie within 0.02 eV a cell of one another. The film is taken to be this form of the crystal, though it may grow in another, or be amorphous.", "method": "Plane-wave PAW DFT in our DFT code. rev-vdW-DF2 made the structures and vibrations, from starts that learned potentials proposed, and r²SCAN+rVV10, optB88-vdW and RPBE are single points on those structures. optB88-vdW is close kin to rev-vdW-DF2, so their agreement shows little. RPBE has no dispersion, so it binds large fragments too weakly, to the slab and to each other. A star marks what is adsorbed. Energies are electronic, with no zero-point energy unless they say so. PET-MAD ran with D3 dispersion. The slab is Mo24Si60, with its lowest 48 atoms held, in a cell of 1.24 nm² by 27.5 Å, with a dipole correction. Its k-mesh is 2×2 shifted for structures and 3×3 for energies, which are extrapolated from a Gaussian smearing of 0.2 eV. Each energy had a search for lower electronic states. rev-vdW-DF2's also tested for a magnet, and the other methods have spin only where it found one. In a bond or a structure the slab's atoms are marked (s) and the layer's (l), and z is from the slab's highest atom under the layer alone. Atoms count as bonded within 1.22 times the sum of their covalent radii plus 0.1 Å, and hollows of different stacking aren't told apart. Wavenumbers are with the slab held still, so by the reduced mass the stretch of a bond to one of its atoms is too low, by up to about half where that atom is much the lighter. The layer is held still too, so the stretch of a heavy atom's bond to one of its light atoms can be several times too low. The layer's copies are spectators, and whatever the equation names is added to them. Every structure has that same count, which stay whole on the slab but are arranged anew, and its energy is taken against the layer alone, as its own search arranged it, which needn't be the lowest way. What is added can squeeze the spectators into the rest of a small cell, which can cost more than on a wide face at this coverage. Only a metal atom that is added, bare or in a complex, may bond to spectators, and not if one of its ligands is their like. Any other bond to one counts as another species, and so as another step. Whether such a layer would form, or last at a process's temperature, isn't tested here.", "the_layer_alone_in_rev-vdW-DF2": {"copies_by_their_bonds": {"Br to 1 Si": 6, "Br to 1 Mo and 1 Si": 2}, "it_rebuilds_the_face": "It moves atoms of the slab by up to about 0.9 Å."}, "known_errors": ["Against 9 binding energies of H, O and small molecules on Ru, Rh and Ir, derived from measurements, the mean absolute error was 0.33 eV (29% of the mean size) in rev-vdW-DF2, 0.49 (43%) in r²SCAN+rVV10, 0.33 (29%) in optB88-vdW and 0.29 (25%) in RPBE. In rev-vdW-DF2, all of them were too strong. RPBE's error is mostly that of NH₃ and two alkanes, which it binds too weakly or not at all. In rev-vdW-DF2, 7 differences between them of over 0.2 eV (0.61 on average) were 25% off, and 100% had the right sign. So rev-vdW-DF2 missed our pass mark (0.2 eV and 25%, with differences under 50% off and 85% right in sign). Trends between faces are barely tested. No measured case had a halogen, a precursor or a large ligand, or was on Mo or a compound.", "That check is of clean faces. Among spectators only two values were checked, water's binding among O on Ru and CO's barrier to burning among O on Rh (with 0.44 of a layer, against the measured 0.5), and the mean absolute error was 0.18 eV (20% of the mean size) in rev-vdW-DF2, 0.33 (37%) in r²SCAN+rVV10, 0.18 (21%) in optB88-vdW and 0.27 (30%) in RPBE. These are too few for a pass.", "A lower arrangement may exist. A fragment that is no step's reactant has seldom had such a start.", "Of 161 random states and tops on covered faces, a search twice as long from another seed found one lower by over 0.1 eV for 29 (18%), by 1.12 eV at most, and only a higher one for 25. It found one for 1 of the 2 that had none.", "In 14 random cases with no spin in the narrower cells, VASP's r²SCAN+rVV10 gave the saddles' heights over their two ends within 0.008 eV of this program's on average (1.0% of their mean size), and 0.04 eV at worst."], "search": "The learned potential PET-MAD relaxed 124 starts, and then 64 changes to the lowest. Some were set aside, as it bonded to a spectator (23 starts); a spectator rose out of contact with the slab (5 starts); one of the slab's atoms left its site (3 starts); it broke up (1 start). Another learned potential relaxed the lowest again. DFT relaxed 5 of the proposed structures.", "reaction": "3 SiH4(g) → SiH3SiH2SiH2* + 2.5 H2(g)", "its_energy_eV": {"covered": {"rev-vdW-DF2": -0.14, "r²SCAN+rVV10": -0.16, "optB88-vdW": -0.2, "RPBE": 1.25, "range": "1.45 eV, 331% of their mean size (0.06 eV without RPBE)", "signs": "differ, but only by RPBE's"}, "clean": {"rev-vdW-DF2": -1.02, "r²SCAN+rVV10": -1.05, "optB88-vdW": -1.06, "RPBE": -0.19}}, "rise_from_the_clean_face_eV": {"rev-vdW-DF2": 0.88, "r²SCAN+rVV10": 0.89, "optB88-vdW": 0.85, "RPBE": 1.44, "range": "0.59 eV, 58% of their mean size (0.04 eV without RPBE)", "signs": "agree"}, "in_rev-vdW-DF2": {"bonded": "Si to 1 Si", "bonded_on_the_clean_face": "Si to 1 Si", "bonds_to_the_slab_Å": {"Si1–Si(s)": [2.37]}, "own_bonds_Å": {"Si1–H2": 1.5, "Si1–H3": 1.5, "Si1–Si4": 2.35, "Si4–H5": 1.49, "Si4–H6": 1.5, "Si4–Si7": 2.35, "Si7–H8": 1.49, "Si7–H9": 1.49, "Si7–H10": 1.49}, "bader_charge_e": 0.14, "bader_charges_e": {"Si1": 1.32, "Si4": 1.33, "Si7": 1.95}, "work_function_eV": {"the_layer_alone": 5.46, "with_it": 5.19}, "wavenumbers_cm-1": "34 47 69 86 91 104 138 267 349 387 396 439 479 494 606 620 679 714 849 868 897 914 920 2094 2135 2143 2146 2152 2158 2163", "to_the_nearest_spectators_Å": ["H2–Br(l) 3.01", "Si4–Br(l) 3.70", "H3–Br(l) 3.71"], "structure_Å": "Si1 0.00 0.00 2.31; H2 -0.50 -1.20 3.04; H3 1.50 -0.07 2.24; Si4 -0.57 1.96 3.47; H5 -0.36 3.16 2.61; H6 -2.01 1.92 3.88; Si7 0.75 2.06 5.41; H8 2.19 1.84 5.10; H9 0.29 1.00 6.36; H10 0.60 3.39 6.08; Si(s) -0.49 -0.06 -0.01; Br(l) -2.40 -3.45 2.43; Br(l) 2.69 3.11 2.18; Br(l) 5.21 -0.13 2.22"}, "notes_on_the_results": {"doubts": ["SiH3SiH2SiH2*, with the layer, moves an atom of the slab by about 1.08 Å, so it doesn't simply lie on the face as that was cut."]}, "run_times": ["a search for a fragment's layers with the learned potential PET-MAD (102 atoms): 2,178 s on 16 vCPUs (AMD EPYC).", "anneals by molecular dynamics, and relaxations with a learned potential, and not DFT (92 atoms): 84 s on one shared H100.", "relaxations with a learned potential, and not DFT, 2 runs (92 to 102 atoms): 1 to 2 s each on one shared H100.", "rev-vdW-DF2 relaxation of a slab in our DFT code, 10 runs (92 to 102 atoms): 58 to 384 s each on 16 vCPUs (AMD EPYC, Intel Xeon).", "rev-vdW-DF2 single point on a slab in our DFT code, with a search for lower electronic states, 4 runs (92 to 102 atoms): 41 to 230 s each on 16 vCPUs (AMD EPYC, Intel Xeon).", "a search for a fragment's poses with the learned potential PET-MAD (94 atoms): 526 s on 16 vCPUs (AMD EPYC).", "a search for a fragment's poses among spectators with the learned potential PET-MAD (102 atoms): 611 s on 16 vCPUs (Intel Xeon).", "r²SCAN+rVV10 single point on a slab in our DFT code, with a search for lower electronic states, 2 runs (92 to 102 atoms): 117 to 133 s each on 16 vCPUs (AMD EPYC).", "optB88-vdW single point on a slab in our DFT code, with a search for lower electronic states, 2 runs (92 to 102 atoms): 49 to 98 s each on 16 vCPUs (AMD EPYC, Intel Xeon).", "RPBE single point on a slab in our DFT code, with a search for lower electronic states, 2 runs (92 to 102 atoms): 35 to 52 s each on 16 vCPUs (AMD EPYC, Intel Xeon).", "rev-vdW-DF2 force constants of an adsorbate by finite differences in our DFT code, 2 runs (102 atoms): 553 to 953 s each on 16 vCPUs (Intel Xeon)."]}